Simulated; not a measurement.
{"kind": "a ferroelectric domain wall in a random alloy", "material": "Ga₀.₇₅₀Sc₀.₂₅₀N", "phase": "wurtzite (P6₃mc), whose non-polar parent has flat hexagonal layers. That phase is assumed, and needn't be the stable one, nor switch in practice", "condition": "on its own relaxed lattice", "wall": "180° wall on (11-20), the armchair inversion boundary", "method": "Plane-wave PAW DFT at 0 K, with no applied field and no zero-point energy, in the DFT code, whose builds are named with the runs below. The main method is r²SCAN+rVV10, on whose forces the structures were relaxed. The periodic cell has 240 sites and two walls, and is 24 Å long. It holds one random arrangement (number 1), with the guests spread evenly over the planes, and its lattice is the single domain's, relaxed in the host's shape. The wall's energy is the mean of four walls, from two cells in which the domains have changed places, so that the alloy's local preference for either domain cancels. One wall was then put at four places, 1.6 Å apart, which climbing elastic bands join, with the wall held flat, so that all the rows of atoms in one plane reverse together. A wall that moves row by row meets lower barriers. The learned potential PET-MAD proposed starts and steps. It relaxed 6 shaken copies of each single domain, 11 of each place of the wall and several starting paths for each band, and DFT tried the lowest. A copy of a single domain in which a row had reversed wasn't counted, though in a rich alloy one can be lower. The values in r²SCAN, PBEsol, LDA and HSE06 are single points on the main method's structures, stretched as each one's lattice of the pure host is, which tend to agree better than separate relaxations would. In a rich alloy the pure host's stretch leaves the other methods under stress. The DFT code's energies are on a shifted 2×2×1 k-mesh, at a cutoff of 540 eV (510 in HSE06). Its search for lower electronic states was on for each of those points, which were closed shells, without spin.", "numerical_checks": "One arrangement in a small cell is only a sample. Along one series of AlScN the wall's energy strayed from a smooth trend by up to about 20%. Barriers hold only for the cell that is named, since in AlN eight lone defects' effects on one changed by 100% of their mean size, on average, in a cell of twice the area.", "series": ["The 180° wall on (11-20), the armchair inversion boundary, in GaN alloyed with Sc, in arrangement 1, changing the share of its Ga that is replaced", "The 180° wall on (11-20), the armchair inversion boundary, in GaN with about 25% of its Ga replaced, in arrangement 1, changing the guests"], "lab_check": "No measured barrier or binding energy was found, nor any directly measured wall energy, so those are unchecked. The main method met five of six marks on walls' structure and gap, which were set beforehand. At GaN's (10-10) wall one domain's Ga layers lie 7.5 pm along c from the other's N layers, against a measured 8 ± 1 (7% less), and the wall expands by 4.7 pm, against 0 ± 4, which is the miss (1.7% of the planes' spacing; Labat et al., doi:10.1021/acsnano.5b03857). That plane is lower than (11-20), as is seen. The gap there is unchanged within 0.4%, where luminescence suggests a fall of 0.55% (arXiv:1607.04036). That met its mark only barely, so small changes of a gap shouldn't be trusted. In GaN with 31% Sc, the steps between facing columns are 2% larger for the metals, and 15% smaller for N, than those imaged in a film that its authors modelled at that share (arXiv:2312.08645).", "wall_energy_mJ_per_m2": {"r²SCAN+rVV10": 301, "r²SCAN": 283, "PBEsol": 275, "LDA": 298, "HSE06": 272}, "mean_barrier_of_the_three_steps_in_both_directions_mJ_per_m2": {"r²SCAN+rVV10": 210, "r²SCAN": 209, "PBEsol": 198, "LDA": 211, "HSE06": 209}, "agreement": "The methods agree on the sign of the wall's energy, and span 10% of the largest value. The methods agree on the sign of the mean barrier to one step of the wall, and span 6% of the largest value.", "frame": "The wall lies in the xy plane, with the domain A above it and B below, and a step moves it upwards, so that B grows. From the non-polar parent, A's cations are shifted against its anions towards +x, and B's towards −x, and at a 90° wall both towards +z as well. A row is a line of atoms along x.", "steps": [{"band": 1, "cations_in_the_rows_that_reverse": {"Ga": 6, "Sc": 2}, "barrier_upwards_and_downwards_eV": {"r²SCAN+rVV10": [1.578, 1.489], "r²SCAN": [1.577, 1.492], "PBEsol": [1.498, 1.42], "LDA": [1.558, 1.475], "HSE06": [1.583, 1.498]}}, {"band": 2, "cations_in_the_rows_that_reverse": {"Ga": 6, "Sc": 2}, "barrier_upwards_and_downwards_eV": {"r²SCAN+rVV10": [1.607, 1.57], "r²SCAN": [1.605, 1.569], "PBEsol": [1.522, 1.498], "LDA": [1.593, 1.556], "HSE06": [1.605, 1.565]}}, {"band": 3, "cations_in_the_rows_that_reverse": {"Ga": 6, "Sc": 2}, "barrier_upwards_and_downwards_eV": {"r²SCAN+rVV10": [1.377, 1.621], "r²SCAN": [1.381, 1.62], "PBEsol": [1.322, 1.527], "LDA": [1.372, 1.599], "HSE06": [1.386, 1.617]}}], "in_r²SCAN+rVV10": {"lattice_Å": {"a": 3.264, "c": 5.208}, "shift_between_the_domains_as_a_share_of_the_pure_host's": 0.961, "wall's_area_in_the_cell_Å2": 117.8, "pure_host's_wall_energy_mJ_per_m2": 398, "bonds_and_charges": {"about": "An ion's neighbours are the counter-ions within 1.27 times the mean of its three shortest bonds.", "in_a_single_domain": {"Ga": {"ions_by_number_of_neighbours": {"4": 90}, "shortest_mean_longest_bond_Å": [1.912, 1.958, 2.017], "least_and_most_Bader_charge": [1.62, 1.66]}, "N": {"least_and_most_Bader_charge": [-1.8, -1.65]}, "Sc": {"ions_by_number_of_neighbours": {"4": 30}, "shortest_mean_longest_bond_Å": [2.028, 2.068, 2.118], "least_and_most_Bader_charge": [1.88, 1.91]}}, "within_2.9_Å_of_the_walls": {"Ga": {"ions_by_number_of_neighbours": {"4": 48}, "shortest_mean_longest_bond_Å": [1.891, 1.955, 2.05], "least_and_most_Bader_charge": [1.63, 1.68]}, "N": {"least_and_most_Bader_charge": [-1.8, -1.65]}, "Sc": {"ions_by_number_of_neighbours": {"4": 16}, "shortest_mean_longest_bond_Å": [1.995, 2.063, 2.119], "least_and_most_Bader_charge": [1.88, 1.91]}}}}, "gap_on_the_k-mesh,_which_misses_Γ,_in_a_single_domain_and_with_the_walls_eV": {"r²SCAN+rVV10": [3.44, 3.35], "HSE06": [4.24, 4.15]}, "structure_in_r²SCAN+rVV10": {"about": "The atoms within 2.9 Å of the plane where the domains were joined, in Å.", "cell": [[10.416, 0.0, 0.0], [0.0, 11.305, 0.0], [0.028, 2.801, 24.59]], "atoms": ["Ga -0.369 4.625 -2.463", "Ga 2.198 6.479 -2.437", "N 0.242 6.497 -2.454", "N 2.769 4.601 -2.467", "Ga -0.401 10.306 -2.477", "Ga 2.203 0.875 -2.452", "N 0.246 0.861 -2.484", "N 2.815 10.343 -2.377", "Sc 4.863 4.625 -2.458", "Ga 7.469 6.477 -2.425", "N 5.539 6.563 -2.351", "N 8.078 4.627 -2.510", "Sc 4.897 10.306 -2.467", "Ga 7.478 0.918 -2.575", "N 5.546 0.919 -2.604", "N 8.057 10.365 -2.543", "Ga -0.336 1.838 -0.899", "Ga 2.210 3.657 -0.862", "N 0.227 3.684 -0.853", "N 2.787 1.819 -0.855", "Ga -0.308 7.433 -0.846", "Ga 2.215 9.306 -0.865", "N 0.177 9.328 -0.870", "N 2.792 7.456 -0.860", "Sc 4.899 1.790 -0.872", "Ga 7.513 3.691 -0.886", "N 5.535 3.690 -0.807", "N 8.080 1.868 -1.000", "Ga 4.804 7.497 -0.837", "Sc 7.556 9.256 -0.855", "N 5.464 9.269 -0.787", "N 8.150 7.292 -0.844", "Ga 0.327 10.297 0.846", "Ga 2.896 0.794 0.829", "N -0.192 0.869 0.835", "N 2.319 10.253 0.843", "Ga 0.332 4.638 0.874", "Ga 2.889 6.503 0.870", "N -0.208 6.484 0.883", "N 2.337 4.635 0.855", "Ga 5.529 10.216 0.889", "Sc 8.122 0.912 0.846", "N 4.899 0.702 0.872", "N 7.501 10.318 0.873", "Sc 5.568 4.708 0.937", "Ga 8.222 6.393 0.860", "N 4.843 6.616 0.860", "N 7.680 4.556 0.872", "Ga 0.399 7.440 2.459", "Ga 2.979 9.340 2.438", "N -0.278 9.265 2.368", "N 2.348 7.469 2.479", "Ga 0.381 1.835 2.449", "Ga 2.926 3.683 2.462", "N -0.243 3.692 2.477", "N 2.357 1.800 2.423", "Ga 5.517 7.436 2.436", "Sc 8.074 9.280 2.478", "N 4.973 9.320 2.526", "N 7.459 7.313 2.378", "Sc 5.477 1.753 2.545", "Ga 8.210 3.647 2.518", "N 4.847 3.688 2.568", "N 7.542 1.842 2.583"]}, "run_times": ["r²SCAN+rVV10 relaxation of the unit cell, with starts or steps proposed by the learned potential PET-MAD, and its Berry phases (4 atoms): 25 s on 8 vCPUs (AMD EPYC).", "r²SCAN+rVV10 relaxations and elastic bands of a clean wall in the DFT code, with starts or steps proposed by the learned potential PET-MAD (60 atoms): 821 s on 8 vCPUs (AMD EPYC).", "r²SCAN+rVV10 single points, with a search for lower electronic states (60 atoms): 89 s on 8 vCPUs (AMD EPYC).", "r²SCAN+rVV10 relaxations of the alloy's two single domains, in the DFT code, with starts or steps proposed by the learned potential PET-MAD (240 atoms): 371 s on 16 vCPUs (AMD EPYC).", "r²SCAN+rVV10 relaxations of the alloy with the wall at one place, in the DFT code, with starts or steps proposed by the learned potential PET-MAD, 5 runs (240 atoms): 304 to 765 s each on 16 vCPUs (AMD EPYC, Intel Xeon).", "r²SCAN+rVV10 elastic bands of one step of the wall, in the DFT code, with starts or steps proposed by the learned potential PET-MAD, 3 runs (240 atoms): 2,002 to 4,549 s each on 16 vCPUs (AMD EPYC, Intel Xeon).", "r²SCAN+rVV10 single points, with a search for lower electronic states (240 atoms): 6,742 s on 16 vCPUs (AMD EPYC 9755).", "r²SCAN relaxation of the unit cell, with starts or steps proposed by the learned potential PET-MAD, and its Berry phases (4 atoms): 25 s on 8 vCPUs (AMD EPYC).", "r²SCAN single points, with a search for lower electronic states (240 atoms): 4,890 s on 16 vCPUs (Intel Xeon).", "PBEsol relaxation of the unit cell, with starts or steps proposed by the learned potential PET-MAD, and its Berry phases (4 atoms): 22 s on 8 vCPUs (AMD EPYC).", "PBEsol single points, with a search for lower electronic states (240 atoms): 1,651 s on 16 vCPUs (Intel Xeon).", "LDA relaxation of the unit cell, with starts or steps proposed by the learned potential PET-MAD, and its Berry phases (4 atoms): 28 s on 8 vCPUs (AMD EPYC).", "LDA single points, with a search for lower electronic states (240 atoms): 2,044 s on 16 vCPUs (Intel Xeon).", "HSE06 relaxation of the unit cell, with starts or steps proposed by the learned potential PET-MAD (4 atoms): 28 s on 8 vCPUs (AMD EPYC).", "HSE06 single points, with a search for lower electronic states (240 atoms): 318 s on one H100."]}